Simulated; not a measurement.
{"formula": "SrCuScTeS2", "space_group": "Cmcm", "property": "relaxed structure and formation energy", "method": {"name": "r²SCAN", "program": "dft", "known_error": "On compounds other than oxides and halides in our tests, it missed measured formation enthalpies by 0.06 eV per atom and volumes by 1.6% on average. Its competing phases and elements may have used any of our builds. Put on one zero, their energies agreed within 0.13 meV per atom in nine of ten, but about one magnetic run in fifty ended in another state."}, "notes": ["A learned potential took the relaxation's first steps, and DFT finished it. No distortion of lower symmetry was looked for, except any that an order of spins or orbitals brings, so the crystal may be unstable against one.", "The values with spin–orbit coupling rest on a further run, with no atom moved. All the others leave it out.", "The hull is built from a list of measured and predicted phases of these elements, in the same method. Most of those were relaxed by a learned potential and then loosely by DFT, which in a few left the potential's cell as it was.", "In our tests the cohesive energies of 22 transition metals missed by 0.4 eV per atom on average, and a compound carries its elements' errors in proportion.", "Our list of phases has no other structure of this formula, so none was compared.", "r²SCAN puts Cu's and Ag's filled d levels too high, so such a compound's gap is typically 0.6 to 1.1 eV too narrow, and can close."], "caution": "Some of these results are doubtful; see the notes after them.", "values": {"formation_energy_eV_per_atom": -1.614, "energy_above_hull_meV_per_atom": 94, "cohesive_energy_eV_per_atom": 4.6, "band_gap_eV": 0.51, "gap_is_direct": true, "least_direct_gap_eV": 0.51, "density_g_per_cm3": 4.48, "volume_Å3_per_atom": 23.98, "magnetic_order": "none", "formation_energy_with_spin_orbit_eV_per_atom": -1.61, "band_gap_with_spin_orbit_eV": 0.46, "least_direct_gap_with_spin_orbit_eV": 0.46, "dimensions_of_bonding": 3, "is_polar": false, "nearest_neighbours_Å": {"Cu–S": 2.29, "Cu–Te": 2.57, "Sc–S": 2.64, "Sr–S": 3.03}, "neighbours": {"Sr": "4 S at 3.03 Å, 2 Te at 3.29 Å and 2 Cu at 3.30 Å [SrS₄Te₂ trigonal prism]", "Cu": "2 S at 2.29 Å (110° apart), 2 Te at 2.57 Å, 4 Sc at 3.29 Å and 2 Sr at 3.30 Å [CuS₂Te₂ tetrahedron, angles 99 to 112°]", "Sc": "4 S at 2.64 Å, 2 Te at 2.97 Å and 4 Cu at 3.29 Å [ScS₄Te₂ octahedron, angles 84 to 96°]", "Te": "2 Cu at 2.57 Å (99° apart), 2 Sc at 2.97 Å and 2 Sr at 3.29 Å", "S": "1 Cu at 2.29 Å, 2 Sc at 2.64 Å and 2 Sr at 3.03 Å"}, "shortest_distances_of_other_pairs_Å": {"Sr–Sr": 3.92, "Cu–Cu": 3.92, "Sc–Sc": 3.92, "Sr–Sc": 3.95}, "lowest_mixture_of_other_formulas": [{"formula": "SrSc2S4", "space_group": "Pnma", "share_of_atoms": 0.583, "formation_energy_eV_per_atom": -2.312, "structure_is_from": "the Materials Project"}, {"formula": "Cu7Te4", "space_group": "P-3m1", "share_of_atoms": 0.229, "formation_energy_eV_per_atom": -0.081, "structure_is_from": "OQMD"}, {"formula": "SrTe", "space_group": "Fm-3m", "share_of_atoms": 0.167, "formation_energy_eV_per_atom": -2.041, "structure_is_from": "the Materials Project"}, {"formula": "Cu", "share_of_atoms": 0.021}], "energy_above_that_mixture_meV_per_atom": 94}, "structure": {"cell": {"a": 3.921, "b": 13.939, "c": 10.528}, "sites": [["Sr", "4c", 0, 0.2112, 0.25], ["Cu", "4c", 0, 0.5208, 0.25], ["Sc", "4a", 0, 0, 0], ["Te", "4c", 0, 0.9012, 0.25], ["S", "8f", 0, 0.3853, 0.5715]], "relaxed_in": "r²SCAN", "before_relaxation": {"source": "a calculated one from the Open Quantum Materials Database", "space_group": "Cmcm", "cell": {"a": 3.921, "b": 14.009, "c": 10.504}, "sites": [["Sr", "4c", 0, 0.2105, 0.25], ["Cu", "4c", 0, 0.5211, 0.25], ["Sc", "4a", 0, 0, 0], ["Te", "4c", 0, 0.9001, 0.25], ["S", "8f", 0, 0.3849, 0.57]]}}, "notes_on_the_results": {"notes": ["With a gap as narrow as this crystal's, r²SCAN can put the wrong valley lowest, as it does in Ge.", "In a separate calculation of its elastic constants at 0 K, a strain lowered the structure's energy, so it came out mechanically unstable. These values are for it undistorted.", "Through its 2 Te and 4 S, Sr shares faces with 2 Sr, edges with 3 Cu and 2 Sc, and corners with 2 Cu and 8 Sc. Through its 2 Te and 2 S, Cu shares edges with 3 Sr and 4 Sc, and corners with 2 Sr and 2 Cu (Cu–Te–Cu 99°). Through its 2 Te and 4 S, Sc shares edges with 2 Sr, 4 Cu and 2 Sc, and corners with 8 Sr and 2 Sc (Sc–Te–Sc 125°).", "The formation energy is relative to fcc Sr (ferromagnetic in r²SCAN, unlike the real metal; the moments lower that metal by about 8 meV per Sr atom), fcc Cu, hcp Sc (ferromagnetic in r²SCAN, unlike the real metal; the moments lower that metal by about 40 meV per Sc atom), trigonal Te and orthorhombic S₈.", "No moments survive from a start with parallel spins.", "The band gap is direct, at the zone-boundary point k = (0, 1, 0). The valence bands are as high at Γ, to within 0.01 eV. Here k is in the reciprocal axes of the conventional cell."]}, "run_times": {"relaxation_and_ground_state": ["The learned potential PET-MAD, first guess at the structure, which DFT may not use (12 atoms): 16 s on 4 vCPUs (AMD EPYC).", "r²SCAN single point, 4 runs (12 atoms): from 12 s (40 k-points) to 28 s (192 k-points) on 4 vCPUs (AMD EPYC), summing to 76 s.", "r²SCAN relaxation (12 atoms, 80 k-points, 5 steps): 10 s on 16 vCPUs (AMD EPYC).", "r²SCAN single point with band energies (12 atoms, 96 k-points, bands at 99 k-points): 13 s on 16 vCPUs (AMD EPYC).", "r²SCAN single point with band energies (12 atoms, 96 k-points, bands at 8 k-points): 16 s on 4 vCPUs (AMD EPYC).", "r²SCAN+SOC single point with band energies (12 atoms, 40 k-points, bands at 11 k-points): 15 s on 16 vCPUs (AMD EPYC).", "Together these used 17 vCPU-minutes."]}}